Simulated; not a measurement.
{"formula": "TlIrCl6", "space_group": "R-3m", "property": "effective masses", "method": {"name": "r²SCAN+rVV10 without spin–orbit coupling or phonons, as the bare bands' conductivity masses, averaged over each edge's carriers at 300 K", "program": "The DFT code and BoltzTraP2 26.3.1"}, "notes": ["A carrier's mass is the harmonic mean over directions.", "The distance to the next band is the least at one k-point, among the states within 0.1 eV of the edge.", "Spin–orbit coupling on its heavy atoms can change the masses markedly.", "Coordinates of k are in the reciprocal axes of the conventional cell."], "caution": "Some of these results are doubtful; see the notes after them.", "structure": {"cell": {"a": 11.065, "c": 6.778}, "sites": [["Tl", "3a", 0, 0, 0], ["Ir", "3b", 0, 0, 0.5], ["Cl", "18h", 0.096, 0.904, 0.7113]], "relaxed_in": "r²SCAN+rVV10", "starting_structure": "a calculated one, made by putting other elements into a structure from the Materials Project or the Crystallography Open Database and relaxing it with the learned potential PET-OMat"}, "values": {"electron_mass_mₑ": 2.4, "electron_masses_by_direction_mₑ": {"in the ab plane": 13, "along c": 0.91}, "electron_density_of_states_mass_mₑ": 3.6, "effective_density_of_conduction_states_at_300_K_per_cm3": 1.7e+20, "conduction_bottom_at": "zone-boundary point k = (0, 1, 0.5)", "distance_to_the_next_conduction_band_eV": 1.38, "hole_mass_mₑ": 3.7, "hole_masses_by_direction_mₑ": {"in the ab plane": 9.1, "along c": 1.7}, "hole_density_of_states_mass_mₑ": 8.5, "effective_density_of_valence_states_at_300_K_per_cm3": 6.2e+20, "valence_top_at": "zone-boundary point k = (0.5, 0.5, 0)", "distance_to_the_next_valence_band_eV": 0.0}, "ground_state": {"method": "r²SCAN+rVV10", "program": "dft", "energy_above_hull_meV_per_atom": 113, "magnetic_order": "none"}, "notes_on_the_results": {"notes": ["With spin–orbit coupling the valence top is at Γ, so the holes' masses may differ from these.", "The gap of these bands, 0.91 eV, is well under HSE06's with spin–orbit coupling, 1.70, so their edges may be other states than the real ones, or have other shapes.", "The remaining notes are on the crystal's structure and ground state.", "The crystal lies 113 meV per atom above another structure of this formula, one built by analogy with a form of InIrCl₆, in space group C2.", "In our tests on compounds of Rh, Ir, Pd, Pt or Au with oxygen or a halogen, so narrow a gap in r²SCAN+rVV10 was typically 45 to 65% narrower than HSE06's, which may itself be too wide."], "on_the_method": {"known_error": "We have no test on bands as narrow as its holes', whose masses depend strongly on the functional, and whose real carriers often hop as small polarons."}}, "run_times": {"this_property": ["r²SCAN+rVV10 single point with band energies (8 atoms, 5×5×5 k-mesh, bands at 32 k-points): 9 s on 4 vCPUs (AMD EPYC).", "r²SCAN+rVV10 single point with band energies, 4 runs (8 atoms, 5×5×5 k-mesh): from 6 s (bands at 192 k-points) to 9 s (bands at 320 k-points) on 16 vCPUs, summing to 30 s.", "BoltzTraP2, band interpolation and Boltzmann transport (8 atoms, 4 bands, 437 irreducible k-points): 6 s on 4 vCPUs (AMD EPYC).", "Together these used 9.0 vCPU-minutes."]}}